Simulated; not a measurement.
{"formula": "Ba2V2Te2O11", "space_group": "P2_1/m", "property": "relaxed structure and formation energy", "method": {"name": "r²SCAN", "program": "dft", "known_error": "On oxides and halides in our tests, it missed measured formation enthalpies by 0.07 eV per atom and volumes by 1% on average. Its competing phases and elements may have used one too. Put on one zero, their energies agreed within 0.13 meV per atom in nine of ten, but about one magnetic run in fifty ended in another state."}, "notes": ["A learned potential took the relaxation's first steps, and DFT finished it. No distortion of lower symmetry was looked for, except any that an order of spins or orbitals brings, so the crystal may be unstable against one.", "The values with spin–orbit coupling rest on a further run, with no atom moved. All the others leave it out.", "The hull is built from a list of measured and predicted phases of these elements, in the same method. Most of those were relaxed by a learned potential and then loosely by DFT, which in a few left the potential's cell as it was.", "In our tests the cohesive energies of 22 transition metals missed by 0.4 eV per atom on average, and a compound carries its elements' errors in proportion.", "A label such as Ba1 counts that element's sites, in the structure's order.", "The formation energy is relative to bcc Ba, bcc V, trigonal Te and O₂ molecules.", "Our list of phases has no other structure of this formula, so none was compared.", "In our tests on thirteen oxides of pentavalent V, the gap in r²SCAN was from 13% narrower than the measured one to 30% wider, and more often wider."], "values": {"formation_energy_eV_per_atom": -2.344, "energy_above_hull_meV_per_atom": 2, "cohesive_energy_eV_per_atom": 5.24, "band_gap_eV": 3.55, "gap_is_direct": false, "least_direct_gap_eV": 3.57, "density_g_per_cm3": 4.83, "volume_Å3_per_atom": 16.34, "magnetic_order": "none", "formation_energy_with_spin_orbit_eV_per_atom": -2.337, "band_gap_with_spin_orbit_eV": 3.54, "least_direct_gap_with_spin_orbit_eV": 3.56, "dimensions_of_bonding": 3, "is_polar": false, "nearest_neighbours_Å": {"V–O": 1.64, "Te–O": 1.84, "Ba–O": 2.66}, "neighbours": {"Ba1": "10 O at 2.72 to 3.10 Å", "Ba2": "8 O at 2.66 to 3.02 Å [1 more O at 3.60 Å]", "V1 and V2": "4 O at 1.64 to 1.80 Å [VO₄ tetrahedron, angles 103 to 113°]", "Te": "4 O at 1.84 to 2.21 Å", "O1": "2 Te at 1.97 Å (113° apart) and 1 Ba at 2.81 Å", "O2": "1 V at 1.80 Å and 2 Te at 2.21 Å", "O3, O4 and O5": "1 V at 1.64 to 1.72 Å and 1 Ba at 2.66 to 2.72 Å", "O6": "1 Te at 1.84 Å and 3 Ba (1 at 2.86, 1 at 2.87 and 1 at 3.02 Å)", "O7": "1 V at 1.80 Å, 1 Te at 2.06 Å (V–O–Te 117°) and 2 Ba at 3.02 and 3.10 Å", "O8": "1 V at 1.66 Å and 2 Ba at 2.81 and 2.84 Å"}, "shortest_distances_of_other_pairs_Å": {"Ba–V": 3.42}, "lowest_mixture_of_other_formulas": [{"formula": "Ba2V2O7", "space_group": "P-1", "share_of_atoms": 0.647, "formation_energy_eV_per_atom": -3.049, "structure_is_from": "the Materials Project"}, {"formula": "TeO2", "space_group": "P4_32_12", "share_of_atoms": 0.353, "formation_energy_eV_per_atom": -1.056, "structure_is_from": "the Materials Project"}], "energy_above_that_mixture_meV_per_atom": 2}, "measured": ["Measured at an unlisted temperature: a = 7.508 Å, b = 7.669 Å, c = 9.571 Å and β = 93.57° (Zhang et al., Inorganic Chemistry, 2010; COD 4317374). The relaxed volume is 1.0% larger. In the measured cell, the relaxed fractional coordinates put every atom within 0.06 Å of its measured place.", "Measured: volume 16.18 Å³/atom (293 K, diffraction)."], "structure": {"cell": {"a": 7.525, "b": 7.684, "c": 9.629, "beta": 93.81}, "sites": [["Ba", "2e", 0.1313, 0.25, 0.3556], ["Ba", "2e", 0.8662, 0.25, 0.9275], ["V", "2e", 0.3887, 0.25, 0.0754], ["V", "2e", 0.6854, 0.25, 0.5131], ["Te", "4f", 0.289, 0.0359, 0.7382], ["O", "2e", 0.1959, 0.25, 0.6464], ["O", "2e", 0.3385, 0.25, 0.8896], ["O", "2e", 0.4846, 0.25, 0.4346], ["O", "2e", 0.6145, 0.25, 0.1175], ["O", "2e", 0.6787, 0.25, 0.6832], ["O", "4f", 0.082, 0.5195, 0.8195], ["O", "4f", 0.1949, 0.5676, 0.5507], ["O", "4f", 0.2957, 0.0751, 0.1422]], "relaxed_in": "r²SCAN", "before_relaxation": {"source": "a measured one from the Crystallography Open Database", "space_group": "P2_1/m", "cell": {"a": 7.508, "b": 7.669, "c": 9.571, "beta": 93.57}, "sites": [["Ba", "2e", 0.128, 0.25, 0.3601], ["Ba", "2e", 0.8707, 0.25, 0.9299], ["V", "2e", 0.3898, 0.25, 0.077], ["V", "2e", 0.6846, 0.25, 0.5144], ["Te", "4f", 0.2884, 0.0362, 0.739], ["O", "2e", 0.1929, 0.25, 0.6481], ["O", "2e", 0.3382, 0.25, 0.8904], ["O", "2e", 0.4839, 0.25, 0.437], ["O", "2e", 0.6163, 0.25, 0.1204], ["O", "2e", 0.6766, 0.25, 0.6842], ["O", "4f", 0.0812, 0.5203, 0.8214], ["O", "4f", 0.1947, 0.5665, 0.5503], ["O", "4f", 0.2966, 0.0747, 0.1442]]}}, "notes_on_the_results": {"notes": ["Through its 10 O, Ba1 shares edges with 5 Ba, 2 V and 4 Te, and corners with 3 V. Through its 8 O, Ba2 shares edges with 5 Ba, and corners with 4 V and 4 Te. Through its 4 O, V1 shares an edge with 1 Ba, and corners with 3 Ba and 2 Te. Through its 4 O, V2 shares an edge with 1 Ba, and corners with 4 Ba and 2 Te. Through its 4 O, Te shares edges with 2 Ba and 1 Te, and corners with 2 Ba and 2 V.", "The relaxed crystal is itself among the listed phases, one from the Materials Project, and the Materials Project or the COD lists a sample in its space group.", "No moments survive from a start with parallel spins.", "The band gap is indirect, from the zone-boundary point k = (0.5, 0, 0) to the zone-boundary point k = (0.5, 0, −0.5). The least direct gap lies at the zone-boundary point k = (0.5, 0, −0.5). Here k is in the reciprocal axes of the conventional cell."]}, "run_times": {"relaxation_and_ground_state": ["The learned potential PET-OMat, first guess at the structure, which DFT may not use (34 atoms): 14 s on 4 vCPUs (Intel Xeon).", "r²SCAN single point, 2 runs (34 atoms): 13 s (3×3×3 k-mesh, spin-polarised) and 16 s (72 k-points) on 16 vCPUs (AMD EPYC).", "r²SCAN single point (34 atoms, 12 k-points): 13 s on 4 vCPUs (AMD EPYC).", "r²SCAN relaxation (34 atoms, 3×3×3 k-mesh, 9 steps): 20 s on 16 vCPUs (AMD EPYC).", "r²SCAN single point with band energies, 2 runs (34 atoms, 3×3×3 k-mesh): 15 s (bands at 21 k-points) and 17 s (bands at 54 k-points) on 16 vCPUs (AMD EPYC).", "r²SCAN+SOC single point with band energies (34 atoms, 12 k-points, bands at 13 k-points): 26 s on 16 vCPUs (AMD EPYC).", "Together these used 30 vCPU-minutes."]}}